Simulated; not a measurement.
{"formula": "C18H14N4", "space_group": "P-1", "property": "Bader charges", "method": {"name": "r²SCAN+rVV10, with Bader's analysis of the density", "program": "our DFT code", "known_error": "In our tests on over 100 crystals, our DFT code's and VASP's mean charges of an element differed by 0.01 e in the median, and by about 0.3 e at most, in perchlorates, where our DFT code's match a calculation with all the electrons."}, "notes": ["Sites are numbered by element in the order of the structure's list, and are given only where an element's atoms differ by 0.05 e or more.", "A Bader charge is not an oxidation state: in a salt it's usually smaller, and in an alloy it also counts how the atoms share the space.", "Our own script averages the atoms' charges, and gives any maximum of the density on a bond between two like atoms of a non-metal or metalloid to those atoms.", "The remaining notes are on the crystal's structure and ground state.", "In a crystal of molecules, the gap in r²SCAN+rVV10 was typically 35 to 45% narrower than by G₀W₀ in our tests."], "values": {"mean_charges_e": {"C": 0.23, "H": 0.07, "N": -1.27}, "charges_of_unlike_sites_e": {"C1": -0.01, "C2": -0.01, "C3": 0.0, "C4": -0.02, "C5": 0.09, "C6": -0.02, "C7": 0.92, "C8": 0.73, "C9": 0.37, "H1": 0.08, "H2": 0.07, "H3": 0.11, "H4": 0.11, "H5": 0.03, "H6": 0.07, "H7": 0.02}, "mean_basin_volumes_Å3": {"C": 9.9, "H": 6.2, "N": 18.8}}, "structure": {"cell": {"a": 4.636, "b": 6.848, "c": 11.512, "alpha": 78.11, "beta": 86.59, "gamma": 72.92}, "sites": [["C", "2i", 0.0246, 0.0784, 0.1923], ["C", "2i", 0.0524, 0.2762, 0.6559], ["C", "2i", 0.1035, 0.841, 0.3844], ["C", "2i", 0.131, 0.0398, 0.8466], ["C", "2i", 0.1412, 0.0192, 0.3081], ["C", "2i", 0.1686, 0.2193, 0.7712], ["C", "2i", 0.2963, 0.1431, 0.3489], ["C", "2i", 0.3268, 0.3509, 0.8101], ["C", "2i", 0.4299, 0.5417, 0.0549], ["H", "2i", 0.0602, 0.2153, 0.134], ["H", "2i", 0.0853, 0.4141, 0.5978], ["H", "2i", 0.1986, 0.7963, 0.473], ["H", "2i", 0.2289, -0.0054, 0.9349], ["H", "2i", 0.1938, 0.6311, 0.0352], ["H", "2i", 0.3654, 0.4785, 0.7416], ["H", "2i", 0.4301, 0.4115, 0.129], ["N", "2i", 0.4141, 0.3197, 0.9168], ["N", "2i", 0.4188, 0.2466, 0.3818]], "relaxed_in": "r²SCAN+rVV10", "starting_structure": "a measured one from the Crystallography Open Database"}, "ground_state": {"method": "r²SCAN+rVV10", "program": "our DFT code", "energy_above_hull_meV_per_atom": 253, "magnetic_order": "none"}, "run_times": {"this_property": ["Our DFT code, r²SCAN+rVV10 single point with Bader charges (36 atoms, 140 k-points): 20 s on 16 vCPUs (AMD EPYC)."]}}